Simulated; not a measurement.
{"formula": "Sc4ZrIn", "space_group": "Pmmm", "property": "plasma frequency and Fermi velocity", "method": {"name": "r²SCAN", "program": "The DFT code and BoltzTraP2 26.3.1", "known_error": "In our tests on 28 metals, its plasma frequencies missed the measured ones by 13% in the median and were mostly too high, most of all in the magnets Fe and FeSn, at 1.7 and 2.6 times the measured."}, "notes": ["BoltzTraP2 interpolated the bands from 1690 irreducible k-points. The sums over the Fermi surface are at 300 K, without spin–orbit coupling. The plasma frequency is Drude's, unscreened. All electrons are taken to have one mean free path λ, which isn't calculated. Correlations that make electrons heavier are left out.", "These are the figures of the magnetic order that is given, and can change much with that order."], "caution": "The crystal's structure or ground state is in some doubt; see the notes after the results.", "values": {"plasma_frequency_eV": 2.69, "rms_fermi_velocity_1e5_m_per_s": 2.56, "resistivity_times_mean_free_path_1e-16_ohm_m2": 19.9, "lowest_plasma_frequency_eV": 2.0, "highest_plasma_frequency_eV": 3.66, "resistivity_times_mean_free_path_along_best_axis_1e-16_ohm_m2": 12.2, "resistivity_times_mean_free_path_along_worst_axis_1e-16_ohm_m2": 29.3, "spin_polarisation_of_current_percent": -10}, "structure": {"cell": {"a": 3.296, "b": 4.446, "c": 9.68}, "sites": [["Sc", "2q", 0, 0, 0.3383], ["Sc", "2t", 0.5, 0.5, 0.1624], ["Zr", "1a", 0, 0, 0], ["In", "1h", 0.5, 0.5, 0.5]], "relaxed_in": "r²SCAN", "starting_structure": "a calculated one from the Alexandria database"}, "ground_state": {"method": "r²SCAN", "program": "dft", "energy_above_hull_meV_per_atom": 90, "magnetic_order": "ferrimagnetic"}, "notes_on_the_results": {"notes": ["The plasma frequency is 3.66 eV along a, 2.05 along c and 2.00 along b, with a root mean square of 2.69.", "The resistivity times λ is 12.2 × 10⁻¹⁶ Ω m² along a, 28.7 along b and 29.3 along c, with a harmonic mean of 19.9.", "The mean plasma frequency is 1.81 eV for the majority spin and 1.99 eV for the minority spin, which add in squares. In these sums the two spins have 0.67 and 0.34 states per eV and atom, with root-mean-square velocities of 2.11 and 3.27 × 10⁵ m/s. With one relaxation time, the current's spin polarisation is 10%, in favour of the minority spin.", "The remaining notes are on the crystal's structure and ground state.", "DFT often gives a metal weak moments that the real one lacks, so this one's may not be real."]}, "run_times": {"this_property": ["r²SCAN single point with band energies, 8 runs (6 atoms, 648 k-points, spin-polarised): from 15 s (bands at 100 k-points) to 32 s (bands at 845 k-points) on 16 vCPUs (AMD EPYC), summing to 3.1 min.", "BoltzTraP2, band interpolation and Boltzmann transport, 4 runs (6 atoms, 14 bands): from 6 s (100 irreducible k-points) to 25 s (1,690 irreducible k-points) on 4 vCPUs (AMD EPYC), summing to 46 s.", "Together these used 53 vCPU-minutes."]}}